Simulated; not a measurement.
{"fragment": "Ir(acac)3", "formula": "IrC15H21O6", "abbreviations": {"acac": "acetylacetonate, C5H7O2"}, "face": "IrSi(011)", "about": "Part of a network of reactions for the thermal atomic layer deposition of IrSi on itself. The slab was cut from the crystal at rev-vdW-DF2's lattice (a = 5.556, b = 3.295, c = 6.265 Å), and is 7.4 Å thick, with its lowest 50% of atoms held and Si outermost. In rev-vdW-DF2 it had the lowest surface energy, by only 1 to 3%, of 38 endings of 9 low-index faces that aren't polar, each in its smallest cell, at chemical potentials midway between those of the film's equilibria with its two neighbouring solids. In rev-vdW-DF2's tests of this slab with Cl, CO and an adatom, a finer k-mesh than the energies' moved an energy of adsorption by up to 0.03 eV (1.6%), and more held layers by 0.07 eV (4.1%), where the percentages are of those energies' mean size.", "method": "Plane-wave PAW DFT. rev-vdW-DF2 made the structures and vibrations, from starts that learned potentials proposed, and r²SCAN+rVV10, optB88-vdW and RPBE are single points on those structures. optB88-vdW is close kin to rev-vdW-DF2, so their agreement shows little, and RPBE has no dispersion, so it binds large fragments too weakly. A star marks what is adsorbed. Each fragment is alone in its cell on a clean face, where a film that grows is crowded and rough. Energies are electronic, with no zero-point energy unless they say so. The slab is Ir48Si48, with its lowest 48 atoms held, in a cell of 1.57 nm² by 27.5 Å, with a dipole correction. Its k-mesh is 2×2 shifted for structures and 2×2 shifted for energies, which are extrapolated from a Gaussian smearing of 0.2 eV. Each energy had a search for lower electronic states. rev-vdW-DF2's also tested for a magnet, and the other methods have spin only where it found one. Free molecules and solids were relaxed in rev-vdW-DF2 too, in cells and meshes of their own, and each method has one cutoff for them and the slab. Atoms count as bonded within 1.22 times the sum of their covalent radii plus 0.1 Å, and hollows of different stacking aren't told apart. Wavenumbers are with the slab held still, so by the reduced mass the stretch of a bond to one of its atoms is too low, by up to about half where that atom is much the lighter.", "search": "The learned potential PET-MAD relaxed 112 starts, which were made by bringing the free molecule down onto the face, so a form that lies behind a barrier isn't among them. It then tried 96 changes to the lowest. Another learned potential relaxed 144 more starts. DFT relaxed 4 of the proposed structures. Its metal stayed off the slab. ", "known_errors": ["Against 9 binding energies of H, O and small molecules on Ru, Rh and Ir, derived from measurements, the mean absolute error was 0.33 eV (29% of the mean size) in rev-vdW-DF2, 0.49 (43%) in r²SCAN+rVV10, 0.33 (29%) in optB88-vdW and 0.29 (25%) in RPBE. In rev-vdW-DF2, all of them were too strong. RPBE's error is mostly that of NH₃ and two alkanes, which it binds too weakly or not at all. In rev-vdW-DF2, 7 differences between them of over 0.2 eV (0.61 on average) were 25% off, and 100% had the right sign. So rev-vdW-DF2 missed our pass mark (0.2 eV and 25%, with differences under 50% off and 85% right in sign). Trends between faces are barely tested. No measured case had a halogen, a precursor or a large ligand, or was on Mo or a compound.", "In all 26 whole reactions that were checked against tabulated enthalpies (of metal halides, carbonyls and RuO₄), all four methods put the way from the gaseous precursor to the film too far uphill, by a mean 1.6 to 1.9 eV a molecule (47% to 57% of the mean size). Their spread doesn't show this error, and how it's shared among the steps is unknown.", "A random 75 early fragments were searched again, about three times as hard and from another seed. In rev-vdW-DF2 that found a state over 0.1 eV lower (3% of a mean formation energy) in 6 of them, by at most 0.8 eV. The larger ones among them had had about 50 to 65 starts on PET-MAD, where later ones have 112."], "adsorption_energy_eV": {"reaction": "Ir(acac)3(g) → Ir(acac)3*", "rev-vdW-DF2": -1.97, "r²SCAN+rVV10": -2.53, "optB88-vdW": -2.11, "RPBE": 0.66, "range": "3.19 eV, 176% of their mean size (0.56 eV without RPBE)", "signs": "differ, but only by RPBE's"}, "formation_energy_eV": {"reaction": "Ir(solid) + 15 CH4(g) + 6 H2O(g) → Ir(acac)3* + 25.5 H2(g)", "rev-vdW-DF2": 15.31, "r²SCAN+rVV10": 16.79, "optB88-vdW": 14.57, "RPBE": 20.88, "range": "6.31 eV, 37% of their mean size (2.22 eV without RPBE)", "signs": "agree"}, "desorption": {"about": "Whole, by detailed balance with an ideal gas, assuming that every collision sticks with no barrier, on 15 sites a nm². It may react sooner. The adsorbate's atoms vibrate harmonically on a rigid slab, with imaginary modes and those under 50 cm⁻¹ raised to that, which understates the entropy of what is loosely bound.", "°C": [200, 300, 400], "rev-vdW-DF2_zero_point_change_on_adsorbing_eV": 0.0, "free_energy_of_adsorption_at_10_Pa_eV": {"rev-vdW-DF2": [-0.27, 0.09, 0.44], "r²SCAN+rVV10": [-0.83, -0.48, -0.12], "optB88-vdW": [-0.41, -0.05, 0.3]}, "log10_rate_constant_per_s": {"rev-vdW-DF2": [0.7, 4.3, 6.8], "r²SCAN+rVV10": [-5.3, -0.7, 2.6], "optB88-vdW": [-0.8, 3.0, 5.7], "range": [6.0, 5.0, 4.2]}, "unbound_at_this_structure_or_too_weakly_bound_for_a_rate_in": ["RPBE"]}, "in_rev-vdW-DF2": {"bonded": "C to 1 Ir; O to 1 Si; C to 1 Si", "bonds_to_the_slab_Å": {"C20–Ir(s)": [2.17], "O21–Si(s)": [1.76], "C22–Si(s)": [1.99]}, "own_bonds_Å": {"C2–C6": 1.5, "Ir1–O7": 2.01, "C6–O7": 1.29, "C6–C8": 1.41, "C8–C10": 1.4, "C10–C11": 1.5, "Ir1–O15": 1.99, "C10–O15": 1.29, "C16–C20": 1.52, "Ir1–O21": 2.06, "C20–O21": 1.5, "C20–C22": 1.53, "C22–C24": 1.46, "C24–C25": 1.5, "Ir1–O29": 2.05, "C24–O29": 1.27, "C30–C34": 1.5, "Ir1–O35": 2.02, "C34–O35": 1.29, "C34–C36": 1.41, "C36–C38": 1.4, "C38–C39": 1.5, "Ir1–O43": 2.0, "C38–O43": 1.29}, "bader_charge_e": -0.95, "bader_charges_e": {"Ir1": 1.56, "C2": 0.01, "C6": 0.73, "O7": -1.05, "C8": -0.05, "C10": 0.72, "C11": 0.03, "O15": -1.04, "C16": 0.02, "C20": 0.27, "O21": -1.21, "C22": -0.52, "C24": 0.8, "C25": 0.01, "O29": -1.07, "C30": 0.02, "C34": 0.73, "O35": -1.06, "C36": -0.06, "C38": 0.71, "C39": 0.01, "O43": -1.05}, "work_function_eV": {"clean": 4.95, "with_it": 3.88}, "d_band_centre_of_the_bonded_atoms_when_clean_eV": -2.08, "largest_move_of_a_slab_atom_Å": 0.18, "wavenumbers_cm-1": "23 31 38 47 51 58 73 75 84 86 91 96 99 108 132 146 172 175 183 194 203 205 226 233 256 257 263 269 277 291 306 312 317 336 355 374 431 435 466 473 475 491 532 539 567 637 643 645 653 657 667 695 700 717 755 775 778 843 923 923 929 940 941 946 990 1001 1007 1009 1010 1011 1013 1016 1018 1021 1038 1064 1129 1179 1185 1193 1263 1266 1330 1339 1341 1345 1346 1347 1351 1387 1395 1401 1402 1405 1411 1412 1422 1422 1426 1428 1428 1441 1451 1507 1510 1520 1522 1526 2881 2908 2917 2925 2928 2929 2955 2979 2983 2989 2996 3000 3008 3011 3030 3038 3050 3054 3055 3096 3106", "poses_and_their_eV_above_it_on_the_structures_mesh": [["C to 1 Ir; O to 1 Si; C to 1 Si", 0.0], ["C to 1 Ir; O to 1 Si; C to 1 Si", 0.17], ["C to 1 Ir (×2); O to 1 Si; C to 1 Si", 0.38]], "structure_Å": "Ir1 0.00 0.00 3.58; C2 -4.20 -0.51 3.08; H3 -4.08 -1.31 2.34; H4 -4.57 0.38 2.54; H5 -4.96 -0.80 3.82; C6 -2.88 -0.19 3.72; O7 -1.88 -0.22 2.91; C8 -2.84 0.12 5.09; H9 -3.80 0.12 5.61; C10 -1.71 0.44 5.86; C11 -1.88 0.81 7.31; H12 -2.90 0.67 7.66; H13 -1.19 0.21 7.93; H14 -1.60 1.86 7.45; O15 -0.49 0.44 5.46; C16 2.53 -2.00 2.08; H17 3.25 -1.25 1.72; H18 2.42 -1.89 3.17; H19 2.94 -3.00 1.86; C20 1.19 -1.84 1.39; O21 0.68 -0.47 1.70; C22 0.20 -2.91 1.86; H23 0.71 -3.89 1.73; C24 -0.34 -2.92 3.21; C25 -1.07 -4.15 3.66; H26 -2.12 -4.07 3.31; H27 -1.08 -4.22 4.75; H28 -0.66 -5.07 3.20; O29 -0.26 -1.98 4.05; C30 4.14 0.91 4.12; H31 4.31 0.18 4.92; H32 4.67 1.84 4.34; H33 4.58 0.49 3.19; C34 2.67 1.13 3.90; O35 1.94 0.11 4.15; C36 2.22 2.38 3.45; H37 2.97 3.17 3.36; C38 0.90 2.74 3.15; C39 0.55 4.16 2.83; H40 0.02 4.61 3.68; H41 -0.12 4.18 1.96; H42 1.44 4.77 2.61; O43 -0.11 1.94 3.12; Ir(s) 1.16 -1.94 -0.78; Si(s) 0.47 0.24 0.10; Si(s) -0.81 -3.11 0.16"}, "run_times": ["a search for a fragment's poses with the learned potential PET-MAD (139 atoms): 3,206 s on 16 vCPUs (Intel Xeon).", "relaxations with a learned potential, and not DFT (139 atoms): 60 s on one shared H100.", "rev-vdW-DF2 relaxation of a slab, 5 runs (96 to 139 atoms): 55 to 790 s each on 16 vCPUs (AMD EPYC).", "rev-vdW-DF2 single point on a slab, with a search for lower electronic states, 3 runs (96 to 139 atoms): 26 to 413 s each on 16 vCPUs (AMD EPYC).", "r²SCAN+rVV10 single point on a slab, with a search for lower electronic states, 2 runs (96 to 139 atoms): 161 to 181 s each on 16 vCPUs (AMD EPYC).", "optB88-vdW single point on a slab, with a search for lower electronic states, 2 runs (96 to 139 atoms): 31 to 144 s each on 16 vCPUs (AMD EPYC, Intel Xeon).", "RPBE single point on a slab, with a search for lower electronic states, 2 runs (96 to 139 atoms): 26 to 46 s each on 16 vCPUs (AMD EPYC).", "rev-vdW-DF2 force constants of an adsorbate by finite differences in the DFT code, 8 runs (139 atoms): 657 to 3,233 s each on 16 vCPUs (AMD EPYC, Intel Xeon)."]}